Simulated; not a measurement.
{"formula": "LiNbO3", "space_group": "C2/m", "property": "relaxed structure and formation energy", "method": {"name": "r²SCAN", "program": "dft", "known_error": "On oxides and halides in our tests, it missed measured formation enthalpies by 0.07 eV per atom and volumes by 1% on average. Its competing phases and elements may have used any of our builds. Put on one zero, their energies agreed within 0.13 meV per atom in nine of ten, but about one magnetic run in fifty ended in another state."}, "notes": ["A learned potential took the relaxation's first steps, and DFT finished it. No distortion of lower symmetry was looked for, except any that an order of spins or orbitals brings, so the crystal may be unstable against one.", "The hull is built from a list of measured and predicted phases of these elements, in the same method. Most of those were relaxed by a learned potential and then loosely by DFT, which in a few left the potential's cell as it was.", "In our tests the cohesive energies of 22 transition metals missed by 0.4 eV per atom on average, and a compound carries its elements' errors in proportion.", "A label such as O1 counts that element's sites, in the structure's order.", "The formation energy is relative to bcc Li, bcc Nb and O₂ molecules.", "In a wide-gap oxide of Ti, V, Nb, Ta, Mo or W, the gap in r²SCAN is typically 0 to 15% below the measured edge of absorption, by our tests."], "caution": "Some of these results are doubtful; see the notes after them.", "values": {"formation_energy_eV_per_atom": -2.736, "energy_above_hull_meV_per_atom": 60, "cohesive_energy_eV_per_atom": 6.04, "band_gap_eV": 4.08, "gap_is_direct": false, "least_direct_gap_eV": 4.19, "density_g_per_cm3": 4.07, "volume_Å3_per_atom": 12.07, "magnetic_order": "none", "dimensions_of_bonding": 3, "is_polar": false, "nearest_neighbours_Å": {"Nb–O": 1.94, "Li–O": 2.04}, "neighbours": {"Li": "6 O (2 at 2.04, 2 at 2.08 and 2 at 2.49 Å)", "Nb": "6 O (2 at 1.94, 2 at 1.98 and 2 at 2.05 Å) [NbO₆ octahedron, angles 78 to 102°]", "O1": "2 Nb at 1.98 Å (100° apart) and 2 Li at 2.49 Å", "O2": "2 Nb at 1.94 and 2.05 Å and 2 Li at 2.04 and 2.08 Å"}, "shortest_distances_of_other_pairs_Å": {"Li–Li": 3.02, "Nb–Nb": 3.02, "Li–Nb": 3.07}, "lowest_mixture_of_other_formulas": [{"formula": "LiNb3O8", "space_group": "P2_1/c", "share_of_atoms": 0.6, "formation_energy_eV_per_atom": -2.864, "structure_is_from": "the Materials Project"}, {"formula": "Li3NbO4", "space_group": "I-43m", "share_of_atoms": 0.4, "formation_energy_eV_per_atom": -2.628, "structure_is_from": "the Materials Project"}], "energy_above_that_mixture_meV_per_atom": 33}, "measured": ["Measured on LiNbO3 (R3c): band gap 4.09 eV (UV absorption edge).", "Measured on LiNbO3 (R3c): band gap 3.9 eV.", "Measured on LiNbO3 (trigonal, R3c): density 4.64 g/cm³ (X-ray density).", "Measured on LiNbO3 (ilmenite, R3c): density 4.628 g/cm³ (single crystal).", "Measured on LiNbO3 (R3c): formation enthalpy -1338 kJ/mol.", "Measured on LiNbO3 (rhombohedral, R3c): formation enthalpy -1342 kJ/mol, or -2.782 eV/atom (powder, 298 K, oxide melt solution calorimetry with thermochemical cycle).", "Measured on LiNbO3 (R3c): formation enthalpy -2.774 eV/atom.", "Measured on LiNbO3 (R3c): optical gap 3.8 eV (single crystal, onset of fundamental absorption, approximate).", "Measured on LiNbO3 (R3c): smallest direct gap 4.0 eV (single crystal, 298 K, direct transition).", "Measured on LiNbO3 (R3c): smallest direct gap 4.12 eV (optical absorption).", "Measured on LiNbO3 (R3c): volume 10.62 Å³/atom (300 K, diffraction).", "Measured on LiNbO3 (R3c): volume 10.61 Å³/atom (293 K, diffraction).", "Measured on LiNbO3 (R3c): volume 10.55 Å³/atom (diffraction)."], "structure": {"cell": {"a": 5.041, "b": 9.671, "c": 5.055, "beta": 101.52}, "sites": [["Li", "4g", 0, 0.1643, 0], ["Nb", "4h", 0, 0.344, 0.5], ["O", "4i", 0.3027, 0, 0.2977], ["O", "8j", 0.2434, 0.2917, 0.2637]], "relaxed_in": "r²SCAN", "before_relaxation": {"source": "a calculated one from the Materials Project", "space_group": "C2/m", "cell": {"a": 5.133, "b": 9.741, "c": 5.147, "beta": 103.69}, "sites": [["Li", "4g", 0, 0.1531, 0], ["Nb", "4h", 0, 0.339, 0.5], ["O", "4i", 0.299, 0, 0.2897], ["O", "8j", 0.2398, 0.2974, 0.2627]]}}, "notes_on_the_results": {"notes": ["In a separate calculation of its elastic constants at 0 K, a strain lowered the structure's energy, so it came out mechanically unstable. These values are for it undistorted.", "Through its 6 O, Li shares edges with 3 Li and 4 Nb, and corners with 4 Nb. Through its 6 O, Nb shares edges with 4 Li and 3 Nb, and corners with 4 Li.", "The crystal lies 60 meV per atom above another structure of this formula, a measured one (COD 2101175) in space group R3c. That structure has a formation energy of −2.797 eV per atom and 10.6 Å³ per atom, and is listed with 10 atoms in its primitive cell. On its own mesh of k-points, that structure's gap is 4.0 eV in r²SCAN.", "No moments survive from a start with parallel spins.", "The band gap is indirect, from a point near k = (0.24, 0, −0.04) to a point near k = (0.27, 1, 0.18). The least direct gap lies at a point near k = (0.2, 1, −0.01). Here k is in the reciprocal axes of the conventional cell."]}, "run_times": {"relaxation_and_ground_state": ["The learned potential PET-MAD, first guess at the structure, which DFT may not use (10 atoms): 13 s on 4 vCPUs (AMD EPYC).", "r²SCAN single point, 2 runs (10 atoms): 10 s (90 k-points, spin-polarised) and 11 s (320 k-points) on 4 vCPUs (AMD EPYC).", "r²SCAN relaxation (10 atoms, 90 k-points, 8 steps): 12 s on 4 vCPUs (AMD EPYC).", "r²SCAN single point with band energies, 3 runs (10 atoms, 90 k-points): from 4 s (bands at 17 k-points) to 13 s (bands at 151 k-points) on 4 vCPUs (AMD EPYC), summing to 24 s.", "Together these used 4.7 vCPU-minutes."]}}